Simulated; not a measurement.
{"formula": "Ca5Ge3", "space_group": "I4/mcm", "property": "surface energy and work function", "of": {"face": "(1 0 1)", "termination": "half a plane of Ca, with Ca at 0.27 Å and Ge at 0.80 Å beneath it as cut"}, "method": {"name": "r²SCAN on a slab", "program": "dft", "known_error": "In our r²SCAN tests, work functions were 0.2 eV too low on average and up to 0.7 (37 faces of 16 crystals), and five elements' mean surface energies within 21% of measurement; compounds' are untested."}, "notes": ["The surface stress is rough: in our test on one face of a metal, it went from 0.8 to 1.9 N/m with the mesh and the thickness.", "The cut leaves half of one plane on each side, and a face that ends in a whole plane can have very different values.", "The cut breaks 17.1 Ca–Ge (3.08 to 3.70 Å), 12.5 Ca–Ca (3.50 to 3.90 Å) and 1.6 Ge–Ge (2.56 Å) bonds per nm², for the two new faces together.", "The slab is bare and stoichiometric. A learned potential (PET-OMat) chose its cut and starting positions, from which r²SCAN relaxed it. A reconstruction may have been missed, and no other thickness was tried."], "caution": "The crystal's structure or ground state is in some doubt; see the notes after the results.", "structure": {"cell": {"a": 7.694, "c": 14.803}, "sites": [["Ca", "4c", 0, 0, 0], ["Ca", "16l", 0.1794, 0.6794, 0.139], ["Ge", "4a", 0, 0, 0.25], ["Ge", "8h", 0.3825, 0.8825, 0]], "relaxed_in": "r²SCAN", "starting_structure": "a measured one from the Crystallography Open Database", "slab": {"atoms": 64, "thickness_A": 13.7, "surface_cell": {"a": 9.19, "b": 14.24, "gamma": 101.1}}}, "values": {"surface_energy_J_per_m2": 0.86, "work_function_eV": 2.98, "tensile_surface_stress_averaged_over_directions_N_per_m": 0.6, "outer_atoms_move_out_from_slab_middle_A": {"Ca": -0.13}}, "ground_state": {"method": "r²SCAN", "program": "dft", "energy_above_hull_meV_per_atom": 1, "magnetic_order": "none"}, "notes_on_the_results": {"notes": ["Another cut of this face gives 0.88 J/m², as the mean of its two sides.", "The remaining notes are on the crystal's structure and ground state.", "The ground state's bands, in r²SCAN, touch or overlap only slightly, and that functional can close a real gap."]}, "run_times": {"this_property": ["The learned potential PET-OMat, first guess at the structure, which DFT may not use (16 atoms): 9 s on 4 vCPUs (AMD EPYC).", "The learned potential PET-OMat, screening and relaxations of candidate slabs, 3 runs (at most 112 atoms): from 62 s (1 face) to 4.0 min (14 faces) on 16 vCPUs, summing to 6.2 min.", "r²SCAN relaxation in a fixed cell, 5 runs (cell with vacuum): from 28 s (32 atoms, 25 k-points, 4 steps) to 3.8 min (48 atoms, 16 k-points, 5 steps) on 16 vCPUs (AMD EPYC), summing to 11 min.", "r²SCAN relaxation in a fixed cell (32 atoms, 25 k-points, cell with vacuum, 5 steps): 2.8 min on 4 vCPUs (Intel Xeon Platinum 8259CL).", "r²SCAN single point, 5 runs: from 1.7 min (32 atoms, 64 k-points, cell with vacuum) to 17 min (48 atoms, 30 k-points, cell with vacuum) on 4 vCPUs, summing to 34 min.", "r²SCAN single point, 5 runs: from 36 s (32 atoms, 64 k-points, cell with vacuum) to 2.6 min (32 atoms, 240 k-points) on 16 vCPUs (AMD EPYC), summing to 7.7 min.", "Together these used 9.0 vCPU-hours.", "These runs were for 6 cuts of its faces together."]}}